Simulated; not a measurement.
{"formula": "HgBeTe2", "space_group": "I-42d", "property": "lattice thermal conductivity", "of": {"temperature_K": 300}, "method": {"name": "the phonons' Boltzmann equation with three-phonon, four-phonon and isotope scattering, and wave-like tunnelling between branches, on forces from r²SCAN+rVV10", "program": "The DFT code, phono3py 4.13 and FourPhonon 1.3, with our own scripts for the force constants", "known_error": "In our test of r²SCAN near 300 K on 44 crystals that are bonded in three dimensions, it lay typically 13% above single crystals' measured values and 50% above polycrystals', and one in ten was off by a factor of 2."}, "notes": ["Hg and Be are ordered here on sites with like surroundings, over which a real sample may mix them at random. The conductivity is the ordered model's. Scattering by disorder is left out, so the disordered alloy's may be several times lower, above all where it mixes unlike masses.", "The conductivity is a mean over directions, for the perfect lattice as it is at 0 K, whether or not that survives to this temperature.", "The force constants were fitted to the forces in 140 randomly displaced supercells, with Born charges found by perturbation theory with r²SCAN.", "The strongest bonds set the cubic forces' share, which says little of a loosely held atom.", "The carriers' medians are weighted by the heat that each mode carries, and that of the free path needn't be the product of the other two. These medians follow whichever modes still carry the heat, so more scattering can raise them.", "Branches are counted from the lowest at each wavevector.", "The phonons' mesh has 1,210 wavevectors, and a listed mode's share of the heat is that of all its equivalent wavevectors together. The modes nearest Γ also stand for the longer waves that the mesh misses, so their shares, and those of the lowest frequencies, depend on the mesh. The four-phonon rates are sampled at random, so the lifetime and share of a mode that is scattered mostly that way can be far off.", "Tunnelling between branches is in the conductivity, and is left out of the shares of the heat and of the medians.", "The grains' walls are taken to scatter every phonon. The values by axis within one grain have the bulk crystal's tunnelling.", "Wavevectors q are in the reciprocal axes of the conventional cell.", "The values leave out spin–orbit coupling.", "The remaining notes are on the crystal's structure and ground state.", "The gap in r²SCAN+rVV10 is typically 20 to 30% too narrow, by our tests.", "With spin–orbit coupling a gap in r²SCAN+rVV10 is usually too narrow, so it needn't be nearer the real one than the gap without."], "structure": {"cell": {"a": 6.127, "c": 11.804}, "sites": [["Hg", "4a", 0, 0, 0], ["Be", "4b", 0, 0, 0.5], ["Te", "8d", 0.3021, 0.25, 0.125]], "relaxed_in": "r²SCAN+rVV10", "starting_structure": "a calculated one from the Alexandria database"}, "values": {"conductivity_W_per_m_K": 1.7, "conductivity_by_axis_W_per_m_K": {"a": 1.7, "b": 1.7, "c": 1.6}, "isotopically_pure_conductivity_W_per_m_K": 1.7, "conductivity_in_100_nm_grains_W_per_m_K": 0.9, "conductivity_by_axis_within_one_100_nm_grain_W_per_m_K": {"a": 1.0, "b": 1.0, "c": 0.69}, "frequency_below_which_heat_is_carried_in_100_nm_grains_cm-1": {"50%": 35, "90%": 122}, "percent_of_heat_by_the_lowest_three_branches_in_100_nm_grains": 49, "lattice_thermal_diffusivity_mm2_per_s": 1.2, "isochoric_heat_capacity_MJ_per_m3_K": 1.37, "heat_carriers": {"median_free_path_nm": 110, "median_speed_km_per_s": 1.6, "median_lifetime_ps": 50, "percent_of_heat_capacity_that_carries_half_the_heat": 0.25}, "frequency_below_which_heat_is_carried_cm-1": {"50%": 19, "90%": 88}, "percent_of_heat_by_frequency_cm-1": {"0 to 20": 52, "20 to 40": 24, "40 to 60": 11, "60 to 80": 2, "80 to 100": 4, "100 to 120": 1, "120 to 140": 3, "over 140": 3}, "percent_of_heat_by_branch": {"1": 25, "2": 24, "3": 22, "4": 4, "5": 7, "6": 4, "7 to 24": 13}, "modes_that_carry_the_most_heat": [{"branch": 3, "at": "q = (0, 0, 1/5)", "equivalent_wavevectors": 2, "frequency_cm-1": 17, "speed_km_per_s": 2.9, "lifetime_ps": 210, "percent_of_heat": 6.9}, {"branch": 2, "at": "q = (1/11, 0, 0)", "equivalent_wavevectors": 4, "frequency_cm-1": 10, "speed_km_per_s": 1.9, "lifetime_ps": 280, "percent_of_heat": 6.8}, {"branch": 3, "at": "q = (1/11, 0, 0)", "equivalent_wavevectors": 4, "frequency_cm-1": 16, "speed_km_per_s": 3.2, "lifetime_ps": 91, "percent_of_heat": 6.4}, {"branch": 3, "at": "q = (1/11, 0, 1/5)", "equivalent_wavevectors": 8, "frequency_cm-1": 25, "speed_km_per_s": 2.8, "lifetime_ps": 51, "percent_of_heat": 5.2}, {"branch": 1, "at": "q = (1/11, 0, 0)", "equivalent_wavevectors": 4, "frequency_cm-1": 9, "speed_km_per_s": 1.9, "lifetime_ps": 160, "percent_of_heat": 4.2}, {"branch": 1, "at": "q = (1/11, 0, 1/5)", "equivalent_wavevectors": 8, "frequency_cm-1": 11, "speed_km_per_s": 1.4, "lifetime_ps": 160, "percent_of_heat": 3.7}, {"branch": 1, "at": "q = (1/11, 1/11, 0)", "equivalent_wavevectors": 4, "frequency_cm-1": 11, "speed_km_per_s": 1.4, "lifetime_ps": 280, "percent_of_heat": 3.5}, {"branch": 1, "at": "q = (0, 0, 1/5)", "equivalent_wavevectors": 2, "frequency_cm-1": 11, "speed_km_per_s": 1.9, "lifetime_ps": 200, "percent_of_heat": 3.0}], "heat_capacity_weighted_anharmonic_linewidth_percent_of_frequency": 2.4, "cubic_forces_at_classical_thermal_displacements_percent_of_harmonic": 22, "four_phonon_percent_of_heat_carrying_phonons_scattering": 25, "tunnelling_percent_of_conductivity": 5}, "ground_state": {"method": "r²SCAN+rVV10", "program": "dft", "energy_above_hull_meV_per_atom": 13, "magnetic_order": "none"}, "notes_on_the_results": {"notes": ["The conductivity would be 39% higher without four-phonon scattering, and unchanged in the relaxation-time approximation.", "Our own correction for the longest sound waves, which phono3py's mesh samples poorly, gives 19% of the conductivity.", "Tunnelling isn't calculated again for the mean values without four-phonon scattering, with one isotope of each element and in grains, but is held at 0.09 W/(m K).", "By the fitted force constants, the lowest optical mode at Γ is 31 cm⁻¹, moving the atoms mostly perpendicular to c, with 72% of its kinetic energy on Hg and 28% on Te; and the lowest mode of the waves that double the cell, at the zone-boundary point q = (0, 0, 1), is 26 cm⁻¹, moving the atoms mostly perpendicular to c, with 73% of its kinetic energy on Hg and 27% on Te. Under 40 cm⁻¹ the fit can be off by tens of cm⁻¹, and can hide a weak instability.", "A separate calculation of its harmonic spectrum, by frozen waves, found no imaginary mode at its own wavevectors."]}, "run_times": {"this_property": ["Drawing of randomly displaced supercells: 1 s on 4 vCPUs (AMD EPYC).", "r²SCAN+rVV10 single point, 128 runs: from 8 s (40 atoms, 6 k-points) to 62 s (40 atoms, 9 k-points) on 16 vCPUs (AMD EPYC), summing to 31 min.", "r²SCAN+rVV10 single point, 16 runs (24 atoms, 9 k-points): 18 to 24 s each on 4 vCPUs (AMD EPYC), summing to 5.4 min.", "r²SCAN DFPT permittivity and Born charges with their ground state (8 atoms, 5×5×5 k-mesh, 7×7×7 k-mesh for the density and further k-points of its own for the field's response): 41 s on 16 vCPUs (AMD EPYC).", "phono3py and FourPhonon, phonon Boltzmann transport with three-phonon scattering and randomly sampled four-phonon processes, after a fit of force constants to given forces (8 atoms, 1,210 three-phonon q-points): 2.1 min on 16 vCPUs (AMD EPYC).", "Together these used 9.3 vCPU-hours."]}}